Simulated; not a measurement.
{"formula": "CaAgO2", "space_group": "Pmma", "property": "relaxed structure and formation energy", "method": {"name": "r²SCAN", "program": "dft", "known_error": "On oxides and halides in our tests, it missed measured formation enthalpies by 0.07 eV per atom and volumes by 1% on average. Its competing phases and elements may have used any of our builds. Put on one zero, their energies agreed within 0.13 meV per atom in nine of ten, but about one magnetic run in fifty ended in another state."}, "notes": ["A learned potential took the relaxation's first steps, and DFT finished it. No distortion of lower symmetry was looked for, except any that an order of spins or orbitals brings, so the crystal may be unstable against one.", "The hull is built from a list of measured and predicted phases of these elements, in the same method. Most of those were relaxed by a learned potential and then loosely by DFT, which in a few left the potential's cell as it was.", "In our tests the cohesive energies of 22 transition metals missed by 0.4 eV per atom on average, and a compound carries its elements' errors in proportion.", "The states at the Fermi level are averaged over about 0.1 eV.", "A label such as O1 counts that element's sites, in the structure's order.", "The formation energy is relative to fcc Ag, fcc Ca and O₂ molecules."], "caution": "Some of these results are doubtful; see the notes after them.", "values": {"formation_energy_eV_per_atom": -1.729, "energy_above_hull_meV_per_atom": 7, "cohesive_energy_eV_per_atom": 4.39, "band_gap_eV": 0.0, "states_at_fermi_level_per_eV_per_atom": 0.22, "unenhanced_sommerfeld_coefficient_mJ_per_K2_per_mol_of_atoms": 0.52, "density_g_per_cm3": 5.62, "volume_Å3_per_atom": 13.3, "magnetic_order": "none", "dimensions_of_bonding": 3, "is_polar": false, "nearest_neighbours_Å": {"Ag–O": 2.11, "Ca–O": 2.32}, "neighbours": {"Ag": "6 O (2 at 2.11, 2 at 2.27 and 2 at 2.78 Å) [AgO₆ octahedron, uneven bonds]", "Ca": "6 O (2 at 2.32, 2 at 2.41 and 2 at 2.43 Å) [CaO₆ octahedron, angles 82 to 98°]", "O1": "2 Ag at 2.27 Å and 4 Ca (2 at 2.41 and 2 at 2.43 Å)", "O2": "4 Ag (2 at 2.11 and 2 at 2.78 Å) and 2 Ca at 2.32 Å"}, "shortest_distances_of_other_pairs_Å": {"Ag–Ca": 3.31, "Ag–Ag": 3.41, "Ca–Ca": 3.41}, "lowest_mixture_of_other_formulas": [{"formula": "CaAg2O4", "space_group": "I4_1/a", "share_of_atoms": 0.438, "formation_energy_eV_per_atom": -1.112, "structure_is_from": "the Materials Project"}, {"formula": "CaO", "space_group": "Fm-3m", "share_of_atoms": 0.333, "formation_energy_eV_per_atom": -3.219, "structure_is_from": "the Materials Project"}, {"formula": "CaAg6O4", "space_group": "Pnna", "share_of_atoms": 0.229, "formation_energy_eV_per_atom": -0.718, "structure_is_by_analogy": true}], "energy_above_that_mixture_meV_per_atom": -5}, "structure": {"cell": {"a": 6.863, "b": 4.54, "c": 3.414}, "sites": [["Ag", "2a", 0, 0, 0], ["Ca", "2f", 0.25, 0.5, 0.4976], ["O", "2b", 0, 0.5, 0], ["O", "2e", 0.25, 0, 0.3599]], "relaxed_in": "r²SCAN", "before_relaxation": {"source": "a calculated one from the Alexandria database", "space_group": "Pmma", "cell": {"a": 6.904, "b": 4.634, "c": 3.449}, "sites": [["Ag", "2a", 0, 0, 0], ["Ca", "2f", 0.25, 0.5, 0.4929], ["O", "2b", 0, 0.5, 0], ["O", "2e", 0.25, 0, 0.3695]]}}, "notes_on_the_results": {"notes": ["Through its 6 O, Ag shares edges with 4 Ag and 8 Ca, and corners with 6 Ag (Ag–O–Ag 164 to 180°). Through its 6 O, Ca shares edges with 8 Ag and 4 Ca, and corners with 6 Ca (Ca–O–Ca 157 to 180°).", "The crystal lies 7 meV per atom above another structure of this formula, one built by analogy with a form of SrAgO₂, in space group C2/m. That structure has a formation energy of −1.736 eV per atom and 13.3 Å³ per atom, and is listed with 8 atoms in its primitive cell. On its own mesh of k-points, that structure's gap is 0.1 eV in r²SCAN (a full calculation, which looks between those k-points, may find it up to 1 eV narrower, or closed).", "No lower state came from starting with parallel or opposed spins.", "By the formula's charges, there are holes on its Ag or its anions, which r²SCAN may spread too far. So the real crystal may have moments or a gap, as most other salts with such holes do in our calculations."]}, "run_times": {"relaxation_and_ground_state": ["The learned potential PET-MAD, first guess at the structure, which DFT may not use (8 atoms): 12 s on 4 vCPUs (AMD EPYC).", "r²SCAN single point, 17 runs: from 6 s (8 atoms, 216 k-points, light settings) to 22 s (16 atoms, 108 k-points, spin-polarised, light settings) on 4 vCPUs (AMD EPYC), summing to 3.6 min.", "r²SCAN relaxation (8 atoms, 336 k-points, 5 steps): 9 s on 16 vCPUs (AMD EPYC).", "r²SCAN single point with band energies (8 atoms, 384 k-points, bands at 330 k-points): 7 s on 16 vCPUs (AMD EPYC).", "Together these used 19 vCPU-minutes."]}}